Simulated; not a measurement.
{"formula": "MnTaO4", "space_group": "C2/m", "property": "magnetocrystalline anisotropy and orbital moments", "method": {"name": "r²SCAN with spin–orbit coupling, in the projected form, by second variation", "program": "dft", "known_error": "Our tests hardly cover such a crystal, and so don't give its error. r²SCAN has no unique form for spins that can tilt. On 60 random magnets with small cells, in the DFT code but with older PAW data and coarser k-meshes, the spin–orbit part in its multicollinear form, which we trust less, differed from the projected form's by a median of 21%, and had the other sign for 6. In the projected form, second variation came within 10% of self-consistent runs for 56 of the 58 of those that had both."}, "notes": ["In the calculated order, spins are opposed in all of the Mn–Mn pairs at 2.98 Å and in none at 3.83 Å. The real crystal's pattern can be another.", "With so heavy an element, second variation can be a third off a self-consistent result.", "The anisotropy is for 0 K, and includes the dipolar energy. We haven't tested the orbital moments against measurements.", "An element's sites are numbered as they come in the structure.", "The remaining notes are on the crystal's structure and ground state.", "In our tests on oxides, the gap in r²SCAN with a U missed measured ones by 0.5 eV on average, and was about as often too wide as too narrow.", "r²SCAN+U can choose the wrong magnetic order, or give one to a crystal that really has none."], "caution": "Some of these results are doubtful; see the notes after them.", "structure": {"cell": {"a": 13.091, "b": 3.828, "c": 6.505, "beta": 109.33}, "sites": [["Mn", "4i", 0.1972, 0, 0.3207], ["Ta", "4i", 0.1019, 0, 0.7234], ["O", "4i", 0.05, 0, 0.3623], ["O", "4i", 0.144, 0, 0.0217], ["O", "4i", 0.251, 0, 0.6372], ["O", "4i", 0.371, 0, 0.3021]], "relaxed_in": "r²SCAN+U (U = 1.7 eV on Mn)", "starting_structure": "a calculated one from the Alexandria database"}, "values": {"anisotropy_constant_MJ_per_m3": 0.58, "anisotropy_energy_meV_per_magnetic_atom": 0.28, "easy_axis": "[1 0 0.05]", "hard_axis": "[0.15 0 1]", "direction_is_clear_of_the_known_error": null, "orbital_moments_μB": {"spins along [1 0 0.05]": {"Mn": -0.026, "O3": 0.0}, "spins along b": {"Mn": -0.023, "O3": -0.002}}}, "ground_state": {"method": "r²SCAN+U", "program": "dft", "energy_above_hull_meV_per_atom": 23, "magnetic_order": "antiferromagnetic"}, "notes_on_the_results": {"notes": ["These values may be far off, even in sign, since it is an insulator whose Mn has 4 of one spin's d orbitals, and none of the other's, over 80% full.", "Spin–orbit coupling is added to the collinear state by second variation. In r²SCAN the spin moments within atomic spheres are Mn ±3.18, O1 ±0.03, O3 ±0.06 μB. This calculation leaves out the U, so its moments and gap differ from the ground state's. Without spin–orbit coupling, and on a rough k-mesh, the gap is about 1.2 eV.", "The easiest direction comes out as [1 0 0.05]. Spins along b cost 0.278 meV per magnetic atom more, and along [0.15 0 1], the hardest, 1.247. The barrier between the first two is K = 0.58 MJ/m³, to within about 0.05 from the k-points and their smearing. In our tests on insulators semilocal functionals have missed by as much as this K, so which direction is easiest is in some doubt.", "In meV per magnetic atom, the energy along b less that along [1 0 0.05] is made of +0.288 from spin–orbit coupling in second variation and −0.010 from the dipolar fields between the atoms (without a sample's shape). Half the change in each element's spin–orbit energy is Mn +0.290, Ta +0.018, O −0.013. That splits what two elements cause together equally between them, and would add up to the first part if second order were exact.", "Orbital moments are means over a site's atoms, projected on orthogonalised (Löwdin) atomic orbitals, in second variation, and positive where parallel to the atom's spin.", "The dipolar part is summed over the spin density of the run without spin–orbit coupling. It leaves out each atom's field on itself, taking an atom to be all the points that lie nearest to it. With touching spheres as the atoms, it would be −0.004 meV per magnetic atom, in place of −0.010.", "In its projected form, r²SCAN sees the spin density only along the direction that is being tested, so a tilt of the spins away from that direction has no exchange field.", "The finest k-mesh has 576 points, with a smearing of 0.05 eV. The directions are compared by their free energies at that smearing. The PAW data and the cutoff, of 594 eV, are the defaults of the DFT code.", "The remaining notes are on the crystal's structure and ground state.", "The crystal lies 23 meV per atom above another structure of this formula, one from the Materials Project in space group P-1."]}, "run_times": {"this_property": ["r²SCAN single point (12 atoms, 72 k-points, spin-polarised): 50 s on 4 vCPUs (Intel Xeon).", "NumPy and SciPy, dipolar sum over the spin density: 8 s on 4 vCPUs (Intel Xeon).", "r²SCAN single point with force-theorem magnetic anisotropy, continued from the converged state (12 atoms, 72 k-points, 576-point k-mesh for the non-self-consistent bands, spin-polarised): 4.8 min on 4 vCPUs (Intel Xeon).", "Together these used 23 vCPU-minutes."]}}